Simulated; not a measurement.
{"formula": "SrCaV2O6", "space_group": "Pmc2_1", "property": "band gap and magnetic moments under pressure", "method": {"name": "r²SCAN+U (U = 1 eV on V), from cells of slightly less and more volume with the shape and atoms relaxed, at 0 K", "program": "dft", "known_error": "In our tests of r²SCAN on nine mostly stiff crystals without moments, the gap's dE/d ln V was on average 1.0 eV from the measured one and its dE/dP 7 meV per GPa, though a soft crystal's error per GPa can be many times that, and those tests say nothing of a magnet's slopes."}, "notes": ["The remaining notes are on the crystal's structure and ground state.", "r²SCAN+U can choose the wrong magnetic order, or give one to a crystal that really has none.", "A U can give moments to a compound with one d electron that really has none, as it does the metal SrVO₃, and VO₂, whose ions really pair."], "caution": "Some of these results are doubtful; see the notes after them.", "values": {"gap_slope_with_pressure_meV_per_GPa": -16.1, "gap_slope_with_log_volume_eV": 2.87, "least_direct_gap_slope_with_log_volume_eV": 0.31, "log_moment_slope_with_log_volume": 0.71, "hydrostatic_bulk_modulus_GPa": 178}, "structure": {"cell": {"a": 7.793, "b": 5.37, "c": 5.335}, "sites": [["Sr", "2a", 0, 0.2481, 0], ["Ca", "2b", 0.5, 0.2476, 0.034], ["V", "4c", 0.2547, 0.2485, 0.5128], ["O", "2a", 0, 0.2844, 0.5135], ["O", "2b", 0.5, 0.1979, 0.5042], ["O", "4c", 0.2359, 0.0359, 0.2421], ["O", "4c", 0.2786, 0.4639, 0.7803]], "relaxed_in": "r²SCAN+U (U = 1 eV on V)", "starting_structure": "a calculated one from the Alexandria database"}, "ground_state": {"method": "r²SCAN+U", "program": "dft", "energy_above_hull_meV_per_atom": 30, "band_gap_eV": 0.23, "magnetic_order": "antiferromagnetic"}, "notes_on_the_results": {"notes": ["With 1% less and more volume (steps of 0.01 in ln V), and the shape and atoms relaxed, in the same magnetic order, the pressure changes by +1.83 and −1.74 GPa, which is a bulk modulus of 178 GPa. Each 1% of volume changes a by 0.40%, b by 0.31% and c by 0.29%.", "The r²SCAN+U gap changes by −28 meV when squeezed and by +29 meV when stretched, so dE/d ln V is 2.87 eV and dE/dP is −16.1 meV per GPa.", "The least direct gap changes by −2 meV when squeezed and by +5 meV when stretched, so its dE/d ln V is 0.31 eV and its dE/dP is −1.8 meV per GPa. The two sides differ, so that slope is rough.", "The integral of the spin density's size, which is 0.22 μB per atom, changes by −0.71% when squeezed and by +0.71% when stretched, so d ln m/d ln V is 0.71.", "A slope of under 1 eV in the volume is within the method's error, so even its sign is unsure."]}, "run_times": {"this_property": ["r²SCAN+U relaxation in a fixed cell, 6 runs (20 atoms, 200 k-points, spin-polarised): from 44 s (2 steps) to 2.9 min (8 steps) on 16 vCPUs (AMD EPYC), summing to 10 min.", "r²SCAN+U single point with band energies, 3 runs (20 atoms, 200 k-points, spin-polarised): from 63 s to 83 s (both of those: bands at 181 k-points) on 16 vCPUs (AMD EPYC), summing to 3.5 min.", "Together these used 3.7 vCPU-hours."]}}